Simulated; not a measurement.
{"formula": "PbMnGe2Cl8", "space_group": "P-1", "property": "effective masses", "method": {"name": "r²SCAN+U+rVV10 without spin–orbit coupling or phonons, as the bare bands' conductivity masses, averaged over each edge's carriers at 300 K", "program": "The DFT code and BoltzTraP2 26.3.1"}, "notes": ["A carrier's mass is the harmonic mean over directions.", "The distance to the next band is the least at one k-point, among the states within 0.1 eV of the edge.", "Spin–orbit coupling on its heavy atoms can change the masses markedly.", "The moments are held in their order, which a real crystal may have lost at 300 K. Another order, even of nearly the same energy, can halve or double a heavy mass.", "These masses can depend strongly on the U, and with the same U two codes differed by a quarter in one of our tests. Real carriers in such a crystal may hop as small polarons, which are left out.", "The remaining notes are on the crystal's structure and ground state.", "In our tests on five chlorides and bromides, the gap in r²SCAN with a U was up to 1.5 eV too narrow.", "With spin–orbit coupling a gap in r²SCAN+U+rVV10 is usually too narrow, so it needn't be nearer the real one than the gap without.", "r²SCAN+U+rVV10 can choose the wrong magnetic order, or give one to a crystal that really has none."], "caution": "Some of these results are doubtful; see the notes after them.", "values": {"electron_mass_mₑ": 1.7, "electron_masses_by_direction_mₑ": {"at 6° from [1−11]": 1.1, "at 9° from [110]": 1.6, "at 12° from [1−1−1]": 5.2}, "electron_mass_within_layers_mₑ": 1.8, "electron_density_of_states_mass_mₑ": 4.4, "effective_density_of_conduction_states_at_300_K_per_cm3": 2.3e+20, "distance_to_the_next_conduction_band_of_its_spin_eV": 0.02, "hole_mass_mₑ": 4.8, "hole_masses_by_direction_mₑ": {"at 6° from b": 2.2, "at 6° from the normal to the bc plane": 6.6, "at 2° from the normal to the ab plane": 36}, "hole_mass_within_layers_mₑ": 11, "hole_density_of_states_mass_mₑ": 4.9, "effective_density_of_valence_states_at_300_K_per_cm3": 2.7e+20, "distance_to_the_next_valence_band_of_its_spin_eV": 0.14}, "structure": {"cell": {"a": 5.918, "b": 6.668, "c": 8.189, "alpha": 91.29, "beta": 91.77, "gamma": 92.4}, "sites": [["Pb", "1a", 0, 0, 0], ["Mn", "1b", 0, 0, 0.5], ["Ge", "2i", 0.4791, 0.5551, 0.2658], ["Cl", "2i", 0.2103, 0.1831, 0.2883], ["Cl", "2i", 0.2287, 0.682, 0.4569], ["Cl", "2i", 0.287, 0.1134, 0.7325], ["Cl", "2i", 0.2633, 0.6453, 0.0329]], "relaxed_in": "r²SCAN+U+rVV10 (U = 1.7 eV on Mn)", "starting_structure": "a calculated one from the Alexandria database"}, "ground_state": {"method": "r²SCAN+U+rVV10", "program": "dft", "energy_above_hull_meV_per_atom": 59, "magnetic_order": "antiferromagnetic"}, "notes_on_the_results": {"notes": ["The magnetic cell is twice as large as the crystal's primitive cell. That folds the bands, so the next band can be the same one, brought from another wavevector."], "on_the_method": {"known_error": "We have no test on magnets or on bands as narrow as its holes', whose masses depend strongly on the functional and the U, and whose real carriers often hop as small polarons."}}, "run_times": {"this_property": ["r²SCAN+U+rVV10 single point with band energies, 6 runs (24 atoms, 60 k-points, spin-polarised): from 33 s (bands at 1 k-point) to 3.9 min (bands at 265 k-points) on 16 vCPUs (Intel Xeon), summing to 15 min.", "BoltzTraP2, band interpolation and Boltzmann transport (24 atoms, 18 bands, 566 irreducible k-points): 8 s on 4 vCPUs (AMD EPYC).", "Together these used 3.9 vCPU-hours."]}}